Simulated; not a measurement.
{"formula": "In4As3P", "space_group": "Pmm2", "property": "Seebeck coefficient against doping and temperature", "of": {"carriers": "electrons"}, "method": {"name": "Boltzmann equation at a constant relaxation time, on HSE06's bands with spin–orbit coupling, as our own script fitted them to its levels and r²SCAN's", "program": "The DFT code and BoltzTraP2 26.3.1", "known_error": "In our tests on 16 doped crystals with gaps under 1 eV in r²SCAN, it missed 66 measured coefficients by 20 μV/K in the median, and nine in ten by under 70. Our checks add no k-points between the lines that a note describes, so a value can occasionally be off by several times what they show, above all where many bands cross near an edge, as in a supercell."}, "notes": ["Each mass is that of one parabolic band with as many electrons and the same conductivity or Seebeck coefficient. Those are of the electrons alone, and count the undoped crystal's own among them.", "The values without an axis are for grains of all orientations side by side.", "While one sign of carrier conducts, the coefficient depends on how the relaxation time changes with energy, and not on its length. The second set of values has scattering in proportion to the density of states, which in doped crystals missed measurements by more, nearly always falling short, and sometimes had the wrong sign.", "The highest power factor is sought among the dopings of 10¹⁷ to 10²¹ per cm³ that give the coefficient the carriers' own sign, and leave the Fermi level within 0.5 eV of the gap.", "Doping only moves the Fermi level in the static crystal's bands, which is crude at 10²¹ per cm³. Phonon drag and polarons are left out, and whether the crystal can be so doped or so heated isn't calculated."], "caution": "Some of these results are doubtful; see the notes after them.", "values": {"net_doping_per_cm3": [1e+18, 1e+19, 1e+20, 1e+21], "seebeck_coefficient_microvolt_per_K": {"300 K": [-120, -38, null, null], "600 K": [-202, -75, null, null], "900 K": [-250, -110, null, null]}, "seebeck_coefficient_with_scattering_by_density_of_states_microvolt_per_K": {"300 K": [null, -7, null, null], "600 K": [null, -21, null, null], "900 K": [-182, -41, null, null]}, "seebeck_coefficient_by_axis_microvolt_per_K": {"a": {"300 K": [-120, -37, null, null], "600 K": [-201, -75, null, null], "900 K": [-248, -110, null, null]}, "b": {"300 K": [null, -38, null, null], "600 K": [null, -75, null, null], "900 K": [-251, -111, null, null]}, "c": {"300 K": [-120, -38, null, null], "600 K": [-202, -75, null, null], "900 K": [-250, -111, null, null]}}, "conductivity_over_relaxation_time_1e18_per_ohm_m_s": {"300 K": [0.53, 3.5, null, null], "600 K": [0.47, 3.4, null, null], "900 K": [0.43, 3.2, null, null]}, "conductivity_over_relaxation_time_by_axis_1e18_per_ohm_m_s": {"a": {"300 K": [0.54, 3.6, null, null], "600 K": [0.48, 3.4, null, null], "900 K": [0.44, 3.2, null, null]}, "b": {"300 K": [null, 3.5, null, null], "600 K": [null, 3.4, null, null], "900 K": [0.43, 3.2, null, null]}, "c": {"300 K": [0.52, 3.5, null, null], "600 K": [0.46, 3.4, null, null], "900 K": [0.43, 3.2, null, null]}}, "undoped_seebeck_coefficient_microvolt_per_K": {"300 K": -810, "600 K": -393, "900 K": -251}, "undoped_seebeck_coefficient_with_scattering_by_density_of_states_microvolt_per_K": {"300 K": -983, "600 K": -472, "900 K": -300}, "undoped_seebeck_coefficient_by_axis_microvolt_per_K": {"a": {"300 K": null, "600 K": -368, "900 K": -233}, "b": {"300 K": null, "600 K": null, "900 K": null}, "c": {"300 K": null, "600 K": -396, "900 K": -253}}, "undoped_conductivity_over_relaxation_time_1e18_per_ohm_m_s": {"300 K": null, "600 K": null, "900 K": 0.12}, "undoped_conductivity_over_relaxation_time_by_axis_1e18_per_ohm_m_s": {"a": {"300 K": null, "600 K": 0.0095, "900 K": 0.12}, "b": {"300 K": null, "600 K": null, "900 K": null}, "c": {"300 K": null, "600 K": 0.0091, "900 K": 0.11}}, "undoped_carriers_of_each_sign_per_cm3": {"300 K": 14000000000000.0, "600 K": 1.6e+16, "900 K": 2.4e+17}, "fermi_level_above_the_conduction_band_bottom_eV": {"300 K": [0.07, 0.28, null, null], "600 K": [0.04, 0.27, null, null], "900 K": [-0.02, 0.25, null, null]}, "conductivity_mass_in_electron_masses": {"300 K": [0.053, 0.08, null, null], "600 K": [0.06, 0.083, null, null], "900 K": [0.068, 0.088, null, null]}, "seebeck_mass_in_electron_masses": {"300 K": [0.045, 0.059, null, null], "600 K": [0.049, 0.06, null, null], "900 K": [0.053, 0.063, null, null]}, "highest_power_factor_over_relaxation_time_1e10_W_per_m_K2_s": {"300 K": 0.77, "600 K": 2.1, "900 K": 3.9}, "doping_at_that_power_factor_per_cm3": {"300 K": 8e+17, "600 K": 3e+18, "900 K": 7e+18}, "seebeck_coefficient_at_that_power_factor_microvolt_per_K": {"300 K": -134, "600 K": -133, "900 K": -126}, "gap_of_these_bands_eV": 0.59}, "structure": {"cell": {"a": 4.264, "b": 8.531, "c": 6.032}, "sites": [["In", "1a", 0, 0, 0], ["In", "1b", 0, 0.5, 0.0151], ["In", "2h", 0.5, 0.2559, 0.4998], ["As", "1c", 0.5, 0, 0.2544], ["As", "2g", 0, 0.2536, 0.7538], ["P", "1d", 0.5, 0.5, 0.2532]], "relaxed_in": "r²SCAN+rVV10", "starting_structure": "a calculated one from the Materials Project"}, "ground_state": {"method": "r²SCAN+rVV10", "program": "dft", "energy_above_hull_meV_per_atom": 2, "magnetic_order": "none"}, "notes_on_the_results": {"notes": ["The bands are r²SCAN's, corrected by a fit to HSE06's own levels at 49 k-points. Near the edges the fit misses a point that is left out of it by about 1 meV, on average.", "The bands have a gap of 0.59 eV, against a gap of 0.28 eV in r²SCAN with spin–orbit coupling. HSE06 was made self-consistent on a thin k-mesh, which can widen a narrow gap by about 0.05 eV.", "Within 0.3 eV of their bottom, the conduction bands have minima at Γ (one valley).", "The sums count the calculated bands' states within 1.2 eV of the band edges, with BoltzTraP2's limit on the Fermi function's argument (fd._FD_XMAX) set to 60. For the second set, our script finds the mean squared velocity at each energy in bins of 0.005 meV, on up to eight randomly shifted k-meshes.", "BoltzTraP2 interpolated the bands from 615 k-points that symmetry leaves distinct, and misses further points near the edges by about 1 meV. The crystal's lattice planes lie up to 8.5 Å apart, so each k-point near a band edge was put on a line of 12 across the zone, at right angles to those planes. As a check, the sums were repeated with lines of half as many, and with a Fourier series that is smoother from one line to the next, each time with other random shifts. That changes the given tables of Seebeck coefficients and conductivities by 5% or less, with a coefficient's size taken as at least 86 μV/K and at most 500. Any that it changes by over 5%, or doesn't give, is null, as is an axis's coefficient wherever its conductivity is. So is any mass or power factor that rests on one, or itself changes by over 10%, or whose best doping isn't settled.", "The undoped crystal's own electrons and holes change the coefficient by 10 μV/K or more up to 10¹⁸ per cm³ at 900 K, and the second set's often at heavier doping and lower temperature too. Those values hang on the gap, and on giving electrons and holes the same relaxation time.", "The undoped values hang on the gap, and the coefficient above all on the assumption that electrons and holes have the same relaxation time. At 300 and 600 K they hold only for a perfect crystal, since a real one's defects can outnumber so few carriers.", "A Seebeck coefficient is also null where the Fermi level would lie over 0.5 eV beyond the gap, which wasn't calculated.", "The remaining notes are on the crystal's structure and ground state.", "In r²SCAN+rVV10, a gap as narrow as this crystal's is often half the real one, or less."]}, "run_times": {"this_property": ["r²SCAN single point, 2 runs (8 atoms): 10 s (54 k-points) and 20 s (180 k-points) on 4 vCPUs (AMD EPYC).", "r²SCAN single point with band energies (8 atoms, 108 k-points, bands at 135 k-points): 10 s on 16 vCPUs (AMD EPYC).", "r²SCAN single point with band energies, 2 runs (8 atoms, 108 k-points): 11 s (bands at 5 k-points) and 14 s (bands at 17 k-points) on 4 vCPUs (AMD EPYC).", "r²SCAN+SOC single point with band energies, 9 runs (8 atoms, 96 k-points): from 14 s (bands at 7 k-points) to 70 s (bands at 125 k-points) on 16 vCPUs, summing to 5.8 min.", "Gaussian-process model of a hybrid's correction to the bands, 3 runs: 2 to 3 s each on 4 vCPUs (AMD EPYC), summing to 7 s.", "HSE06+SOC single point with band energies, 2 runs (8 atoms, 16 k-points, light settings): 2.9 min (bands at 18 k-points) and 3.1 min (bands at 22 k-points) on 16 vCPUs (AMD EPYC).", "BoltzTraP2, band interpolation and Boltzmann transport, 3 runs (8 atoms, 10 bands): from 19 s to 45 s (both of those: 615 irreducible k-points) on 4 vCPUs (AMD EPYC), summing to 93 s.", "BoltzTraP2, band interpolation and search for valleys (8 atoms, 10 bands, 247 irreducible k-points): 18 s on 4 vCPUs (AMD EPYC).", "Together these used 3.4 vCPU-hours."]}}